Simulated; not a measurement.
{"formula": "C20H6F10N2", "space_group": "P-1", "property": "Bader charges", "method": {"name": "r²SCAN+rVV10, with Bader's analysis of the density", "program": "our DFT code", "known_error": "In our tests on over 100 crystals, our DFT code's and VASP's mean charges of an element differed by 0.01 e in the median, and by about 0.3 e at most, in perchlorates, where our DFT code's match a calculation with all the electrons."}, "notes": ["Sites are numbered by element in the order of the structure's list, and are given only where an element's atoms differ by 0.05 e or more.", "A Bader charge is not an oxidation state: in a salt it's usually smaller, and in an alloy it also counts how the atoms share the space.", "Our own script averages the atoms' charges, and gives any maximum of the density on a bond between two like atoms of a non-metal or metalloid to those atoms."], "caution": "The crystal's structure or ground state is in some doubt; see the notes after the results.", "values": {"mean_charges_e": {"C": 0.44, "H": 0.08, "N": -1.27, "F": -0.67}, "charges_of_unlike_sites_e": {"C1": 0.76, "C2": 0.64, "C3": 0.08, "C4": -0.04, "C5": 0.43, "C6": 0.64, "C7": 0.66, "C8": 0.65, "C9": -0.03, "C10": 0.6}, "mean_basin_volumes_Å3": {"C": 8.7, "H": 5.9, "N": 15.8, "F": 14.7}}, "structure": {"cell": {"a": 5.735, "b": 7.78, "c": 9.871, "alpha": 111.59, "beta": 99.53, "gamma": 96.3}, "sites": [["C", "2i", 0.0423, 0.3582, 0.2042], ["C", "2i", 0.1847, 0.6939, 0.2379], ["C", "2i", 0.2238, 0.5277, 0.255], ["C", "2i", 0.2661, 0.0061, 0.9368], ["C", "2i", 0.3221, 0.8357, 0.9388], ["C", "2i", 0.3644, 0.8513, 0.2906], ["C", "2i", 0.3613, 0.3138, 0.6193], ["C", "2i", 0.4062, 0.1527, 0.6401], ["C", "2i", 0.442, 0.1665, 0.9962], ["C", "2i", 0.4557, 0.5312, 0.3291], ["H", "2i", 0.091, 0.2541, 0.2483], ["H", "2i", 0.085, 0.0143, 0.8904], ["H", "2i", 0.401, 0.2986, 0.9944], ["N", "2i", 0.1588, 0.6663, 0.886], ["F", "2i", 0.0314, 0.2901, 0.8243], ["F", "2i", 0.1442, 0.3181, 0.5492], ["F", "2i", 0.2322, 0.0031, 0.5932], ["F", "2i", 0.3169, 1.0097, 0.2786], ["F", "2i", 0.4927, 0.6204, 0.6479]], "relaxed_in": "r²SCAN+rVV10", "starting_structure": "a measured one from the Crystallography Open Database"}, "ground_state": {"method": "r²SCAN+rVV10", "program": "our DFT code", "energy_above_hull_meV_per_atom": 364, "magnetic_order": "none"}, "notes_on_the_results": {"notes": ["The basins leave out 2% of the cell, where the density is under 0.001 electrons per bohr³.", "The remaining notes are on the crystal's structure and ground state.", "Its volume ends 8% smaller than in the measured structure from which it began. The calculation leaves out thermal and zero-point expansion.", "In our tests on crystals of molecules, so narrow a gap in r²SCAN+rVV10 was typically 25 to 40% narrower than HSE06's, which may itself be too narrow."]}, "run_times": {"this_property": ["Our DFT code, r²SCAN+rVV10 single point with Bader charges (38 atoms, 112 k-points): 23 s on 16 vCPUs (AMD EPYC)."]}}